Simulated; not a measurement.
{"formula": "Ca9Mn2N8", "space_group": "Cm", "property": "lattice thermal conductivity", "of": {"temperature_K": 600}, "method": {"name": "the phonons' Boltzmann equation with three-phonon, four-phonon and isotope scattering but none by spins, and wave-like tunnelling between branches, on forces from r²SCAN", "program": "The DFT code, phono3py 4.13 and FourPhonon 1.3, with our own scripts for the force constants", "known_error": "Our test against measurement left out runs that failed such a check."}, "notes": ["The crystal is taken as perfectly ordered, and any mixing of its elements on one kind of site, as in a solid solution, would usually lower the conductivity, and greatly if their masses differ widely.", "The forces are those of the ferrimagnetic state that was calculated, at 0 K. Heat that the spins carry is left out, and so is their scattering of phonons. That scattering would lower the lattice's part, above all where the spins are disordered. In our test at 300 K, MnF₂, MnO and MnTe, and NiO and Fe₂O₃ with a U, came out at 0.7 to 1.4 times their measured conductivities, but Cr₂O₃ at 3.4 times.", "An element's sites are numbered in the order in which the structure lists them.", "Wavevectors q are in the reciprocal axes of the conventional cell.", "The remaining notes are on the crystal's structure and ground state.", "r²SCAN can choose the wrong magnetic order, or give one to a crystal that really has none."], "caution": "Some of these results are doubtful; see the notes after them.", "values": {"conductivity_W_per_m_K": null}, "structure": {"cell": {"a": 17.818, "b": 4.921, "c": 7.843, "beta": 110.73}, "sites": [["Ca", "2a", 0, 0, 0], ["Ca", "2a", 0.0532, 0, 0.4375], ["Ca", "2a", 0.141, 0, 0.8742], ["Ca", "2a", 0.2818, 0, 0.6526], ["Ca", "2a", 0.4266, 0, 0.2174], ["Ca", "2a", 0.4965, 0, 0.6744], ["Ca", "2a", 0.6582, 0, 0.2593], ["Ca", "2a", 0.7978, 0, 0.002], ["Ca", "2a", 0.87, 0, 0.47], ["Mn", "2a", 0.2615, 0, 0.2329], ["Mn", "2a", 0.6601, 0, 0.6405], ["N", "2a", 0.1557, 0, 0.1989], ["N", "2a", 0.2835, 0, 0.0332], ["N", "2a", 0.3477, 0, 0.4405], ["N", "2a", 0.5732, 0, 0.4446], ["N", "2a", 0.6472, 0, 0.8379], ["N", "2a", 0.7521, 0, 0.616], ["N", "2a", 0.9319, 0, 0.1993], ["N", "2a", 0.9993, 0, 0.6981]], "relaxed_in": "r²SCAN", "starting_structure": "a calculated one from the Materials Project"}, "ground_state": {"method": "r²SCAN", "program": "dft", "energy_above_hull_meV_per_atom": 84, "magnetic_order": "ferrimagnetic"}, "notes_on_the_results": {"notes": ["The conductivity isn't settled, since the fitted force constants miss the harmonic forces by 5.7%, where the limit is 5%. That is a failure of the fit, which in a magnet or a metal can come of the electrons changing their state as the atoms move.", "The fitted force constants miss the cubic forces by 34.4%, where the limit is 25%. That is a failure of the fit, which in a magnet or a metal can come of the electrons changing their state as the atoms move. The solution itself came to 1.63 W/(m K), as a mean over directions. That and the figures below may be far off, and count as no values. The force constants were fitted to the forces in 134 randomly displaced supercells, without the long-range forces of Born charges, for which the crystal's gap in r²SCAN is too narrow.", "By direction, the solution came to 1.42 W/(m K) along a, 1.99 along b and 1.40 along c, and its principal values are 1.34, 1.56 and 1.99. The lowest lies 32° from c.", "The heat capacity is 2.32 MJ/(m³ K). In displacements as large as classical thermal motion's, the cubic forces are 28% of the harmonic ones. The strongest bonds set that figure, which says little of a loosely held atom. Over all the modes, most of which carry little heat, the phonons' widths are on average 5.9% of their frequencies. Four-phonon collisions make 14% of the scattering of those that carry the heat.", "Half of the heat is carried by phonons below 50 cm⁻¹, and nine tenths below 161, in a spectrum that reaches 848 and whose widest gap runs from 491 to 602. Half is carried by free paths of over 18 nm, in modes that hold 0.23% of the heat capacity. Half is carried by phonons that are faster than 3.8 km/s, and half by those that live longer than 4.6 ps. These medians follow whichever modes still carry the heat, so more scattering can raise them.", "By frequency, 50% of the heat is carried below 50 cm⁻¹, and from there, in steps of 25 cm⁻¹, the shares are 23, 9, 5, 2, 2, 2, 1 and 1%, with 4% above 250. By branch, counted from the lowest at each wavevector, the first 6 carry 19, 40, 19, 4, 2 and 2%, and the other 51 together 15%.", "These are the 8 modes with the largest shares of the heat on this mesh of 378 wavevectors, each with its number of equivalent wavevectors, its frequency, speed and lifetime, and their joint share: branch 2 at q = (0, 1/9, 0), ×2, 31 cm⁻¹, 4.1 km/s, 31 ps, 6.7%; branch 2 at q = (0, 0, 1/7), ×2, 25 cm⁻¹, 3.9 km/s, 39 ps, 5.9%; branch 2 at q = (1/3, 0, −1/7), ×2, 29 cm⁻¹, 3.8 km/s, 38 ps, 5.9%; branch 1 at q = (0, 1/9, 0), ×2, 29 cm⁻¹, 3.8 km/s, 30 ps, 5.8%; branch 2 at q = (1/3, 0, 0), ×2, 27 cm⁻¹, 4.0 km/s, 34 ps, 5.7%; branch 3 at q = (0, 1/9, 0), ×2, 56 cm⁻¹, 7.1 km/s, 4.8 ps, 3.1%; branch 3 at q = (0, 0, 1/7), ×2, 36 cm⁻¹, 5.9 km/s, 6.5 ps, 2.2%; branch 3 at q = (0, 1/9, 1/7), ×4, 67 cm⁻¹, 6.3 km/s, 2.4 ps, 1.9%. The modes nearest Γ also stand for the longer waves that the mesh misses, so their shares, and those of the lowest frequencies, depend on the mesh.", "It would be 13% higher without four-phonon scattering, the same with one isotope of each element, and the same by relaxation times, which treat every collision as resisting the flow. Tunnelling between modes gives 31% of it, or 0.51 W/(m K), which is left out of the shares of the heat above. Our own correction for the longest sound waves, which phono3py's mesh samples poorly, gives 15% of the conductivity. In grains of 100 nm, whose walls scatter every phonon, it is 1.31 W/(m K), or 80% as much. That includes 0.51 W/(m K) of tunnelling, which was calculated again with the walls' scattering added to the modes' widths. Of the heat in those grains, tunnelling aside, half is carried below 64 cm⁻¹ and nine tenths below 195, and the lowest three branches carry 70%. With tunnelling, the conductivity within such a grain is 1.13 W/(m K) along a, 1.59 along b and 1.13 along c. Tunnelling isn't calculated again for the mean values without four-phonon scattering and with one isotope of each element, but is held at 0.51 W/(m K).", "By the fitted force constants, the lowest optical mode at Γ is 76 cm⁻¹, with 84% of its kinetic energy on Ca (33% on Ca4 and 17% on Ca1); and the lowest mode of the waves that double the cell, at q = (0, 0, 1/2), is 39 cm⁻¹, with 53% of its kinetic energy on Ca (25% on Ca4), 27% on Mn (19% on Mn1) and 20% on N. Under 40 cm⁻¹ the fit can be off by tens of cm⁻¹, and can hide a weak instability. A mode can be low because its atoms are heavy, so these shares needn't show which atom is held most loosely.", "At 600 K its phonons are strongly damped. Heat then also shifts their frequencies, which is left out, and can change the value by a third or more.", "Its harmonic spectrum, by frozen waves, isn't settled, since shifts of the atoms by about 0.003 Å changed the energy or the moments by more than harmonic forces allow. So its stability isn't known, and the same may have spoilt the numbers here.", "The remaining notes are on the crystal's structure and ground state.", "The crystal's relaxation moved far from the starting structure.", "The crystal's relaxation began in space group C2/m with 19 atoms in the primitive cell, and didn't keep that symmetry.", "Against the structure on which the magnetic orders were first compared, the lowest one's relaxation strains the crystal by up to 1.2% and shifts atoms by up to 0.62 Å.", "Calculated moments can open a gap as narrow as this crystal's in one that is really a metal, as r²SCAN's do in TaSe₂, though a real gap may also be wider."]}, "run_times": {"this_property": ["Drawing of randomly displaced supercells: 4 s on 4 vCPUs (AMD EPYC).", "r²SCAN single point, 146 runs (spin-polarised): from 58 s (57 atoms, 18 k-points) to 21 min (95 atoms, 40 k-points) on 16 vCPUs, summing to 11 h.", "phono3py and FourPhonon, phonon Boltzmann transport with three-phonon scattering and randomly sampled four-phonon processes, after a fit of force constants to given forces (19 atoms, 378 three-phonon q-points): 13 min on 16 vCPUs (AMD EPYC).", "Together these used 186 vCPU-hours."]}}